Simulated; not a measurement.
{"formula": "K2Ge(IO3)6", "space_group": "R-3", "property": "doping limits", "method": {"name": "r²SCAN supercells of the charged native defects, at one k-point, corrected for their size, and set against HSE06's band edges", "program": "VASP 6.6.1, with our DFT code for the band edges and the permittivity, and pydefect 0.10.1 for the correction", "known_error": "Where two crystals' limits differed by 0.75 eV or more, the one with the lower value had reached the higher measured carrier density in 26 of 26 p-type pairs, mostly against three oxides, and 36 of 47 n-type ones, and in wide gaps the limits can be too hopeful by 0.7 eV or more."}, "notes": ["The limits are from vacancies of K, Ge, I and O; interstitial K, Ge, I and O; the antisites O on K, O on I, O on Ge, K on O, I on O, I on K, I on Ge, Ge on O, Ge on K and Ge on I. Net charges are in brackets, with any spin. With its electrons paired, each is taken at its usual charges, or, if it has none, at growing charges of both signs, up to one that is too great for it, and beyond 4 only as far as its ions' full charges lead. Unpaired electrons are tried where one of those states has a level for them. A listed state needn't be the defect's stable one anywhere in the gap, and at a high charge may include carriers that the host traps beside it. The supercell has 54 atoms, and its images lie 10.0 Å apart. There, at one mean-value k-point, away from Γ, VASP relaxed 170 defect structures with PBEsol, and then, with r²SCAN, each defect's best at each charge that it held. A relaxation stops, often at its first step in the second functional, once it is predicted to gain under 4 meV more in the first or 8 meV in the second, and that gain is counted. One that runs out of steps may have up to 50 meV left. The size correction (after Kumagai and Oba) uses a static permittivity of 11.4 to 13.1 by axis.", "A limit is the Fermi level at which the first of these native defects costs nothing, and says nothing of whether a dopant dissolves or is shallow. The growth may be as rich in I as the element is at 0 K, and isn't limited by the hot gas.", "The remaining notes are on the crystal's structure and ground state.", "The gap in r²SCAN is typically 20 to 30% too narrow, by our tests."], "caution": "Some of these results are doubtful; see the notes after them.", "structure": {"cell": {"a": 11.167, "c": 11.394}, "sites": [["K", "6c", 0, 0, 0.3244], ["Ge", "3a", 0, 0, 0], ["I", "18f", 0.0208, 0.4104, 0.7742], ["O", "18f", 0.0532, 0.5716, 0.3611], ["O", "18f", 0.0641, 0.5362, 0.1205], ["O", "18f", 0.0794, 0.1556, 0.1013]], "relaxed_in": "r²SCAN", "starting_structure": "a measured one from the Crystallography Open Database"}, "values": {"host_band_gap_eV": 4.53, "p_type_limit_above_valence_band_eV": 1.29, "n_type_limit_below_conduction_band_eV": 1.48, "growth_for_these_limits": "the one that needs the least gas"}, "ground_state": {"method": "r²SCAN", "program": "our DFT code", "energy_above_hull_meV_per_atom": 0, "magnetic_order": "none"}, "notes_on_the_results": {"notes": ["Aligned by the mean electrostatic potential, HSE06's valence-band top lies 0.61 eV below r²SCAN's, and its conduction-band bottom 0.28 eV above r²SCAN's, whose gap is 3.64 eV with the supercell's settings. These values leave out spin–orbit coupling, which narrows the ground state's gap by 0.05 eV. The chemical potentials are bounded by the crystal's competing phases, calculated in our DFT code with r²SCAN at 0 K, and by O₂ at 1000 K and 1 bar, with free energies from CODATA and the NIST-JANAF tables. Any lower form of its own formula is ignored.", "p-type limit: 1.29 eV, counted from the valence-band top into the gap. With the Fermi level there, the O vacancy (2+) costs nothing. This is with chemical potentials, counted from the elements at 0 K, of −3.74 eV for K, −4.63 eV for Ge, 0.00 eV for I and −0.41 eV for O, in equilibrium with elemental I, solid GeO₂ from the Materials Project and solid KIO₃ from the Materials Project. By these energies the crystal can't form from O₂ at 1000 K and 1 bar (−1.10 eV for O), so the growth that needs the least of that gas is taken, whether or not it is the best. For p-type doping it is usually the worst.", "In that growth, with the Fermi level at the valence-band top, the formation energies, in the order in which the donors would pin it, are −2.58 eV for the O vacancy (2+), −2.15 eV for I on Ge (2+, spin 1/2), −3.63 eV for I on K (4+), −2.36 eV for I on K (3+, spin 1/2), −3.66 eV for I on O (5+), −0.73 eV for I on Ge (+), −1.97 eV for K on O (3+), −2.14 eV for I on O (4+, spin 1/2), −1.32 eV for I on O (3+), −1.56 eV for interstitial Ge (4+), −0.72 eV for Ge on O (4+), −0.17 eV for the O vacancy (+, spin 1/2), −0.46 eV for interstitial Ge (3+, spin 1/2), −0.42 eV for Ge on K (3+), −0.11 eV for K on O (2+, spin 1/2), 0.17 eV for I on O (2+, spin 1/2), 1.00 eV for O on Ge (4+, spin 1), 0.91 eV for Ge on O (3+, spin 1/2), 0.85 eV for O on K (2+, spin 1/2), 0.91 eV for interstitial Ge (2+), 1.04 eV for Ge on K (2+, spin 1/2), 0.55 eV for interstitial K (+), 0.96 eV for I on O (+), 2.34 eV for Ge on O (2+), 1.29 eV for K on O (+), 1.70 eV for Ge on K (+), 4.80 eV for O on Ge (2+), 2.55 eV for O on K (+), 4.07 eV for O on I (+), 5.53 eV for Ge on O (+, spin 1/2) and 5.54 eV for O on Ge (+, spin 1/2). For interstitial I (5+), interstitial I (4+), a lower form of interstitial Ge (4+), O on K (3+), a lower form of K on O (3+), a lower form of I on O (3+), I on O (7+), I on O (6+) and Ge on O (6+) there is only a rough estimate from PBEsol, by which each would pin the Fermi level later. Around the O vacancy (2+), its nearest I (at first 1.81 Å away) moves about 0.4 Å outwards.", "n-type limit: 1.48 eV, counted from the conduction-band bottom into the gap. With the Fermi level there, the Ge vacancy (4−) costs nothing. This is in the same growth.", "In that growth, with the Fermi level at the conduction-band bottom, the formation energies, in the order in which the acceptors would pin it, are −5.92 eV for the Ge vacancy (4−), −1.42 eV for the K vacancy (−), −3.18 eV for O on K (3−), −2.06 eV for interstitial O (2−), −3.79 eV for O on Ge (4−), −2.37 eV for the Ge vacancy (3−, spin 1/2), −2.26 eV for O on Ge (3−, spin 1/2), −1.42 eV for Ge on I (3−), −0.92 eV for Ge on I (2−, spin 1/2), −1.12 eV for O on I (3−), −0.69 eV for O on K (2−, spin 1/2), −0.61 eV for I on O (3−), 0.19 eV for O on I (2−, spin 1/2), 0.25 eV for O on Ge (2−), 0.66 eV for K on O (3−), 0.36 eV for Ge on I (−), 0.76 eV for I on O (2−, spin 1/2), 0.62 eV for interstitial O (−, spin 1/2), 0.66 eV for O on K (−), 2.26 eV for K on O (2−, spin 1/2), 1.62 eV for I on O (−), 4.16 eV for Ge on O (2−), 2.85 eV for K on O (−), 2.98 eV for O on I (−), 3.03 eV for O on Ge (−, spin 1/2) and 6.19 eV for Ge on O (−, spin 1/2). For the I vacancy (5−), O on I (5−), O on I (7−), O on Ge (6−), a lower form of I on O (3−) and Ge on O (4−) there is only a rough estimate from PBEsol, by which each would pin the Fermi level later. Around the Ge vacancy (4−), its 6 nearest O (at first 1.90 Å away) move about 0.3 Å outwards.", "HSE06 often falls short in a gap this wide. DD-RSH-CAM, a hybrid whose exact exchange follows the crystal's screening in r²SCAN, puts the band edges 5.8 eV apart, by our DFT code and without spin–orbit coupling. In oxides that is often 0.5 eV or more too wide. With its edges in place of HSE06's, the same defects would give a p-type limit of 2.17 eV and an n-type limit of 1.90 eV. In our tests on four oxides and nitrides, published n-type limits lay within about 0.2 eV of DD-RSH-CAM's, and three p-type ones between the two hybrids'.", "O on I (3+) and O on I (2+) are left out, since each doesn't hold that charge here, and takes electrons from the valence band or from distant atoms. Whether a defect holds a charge was tested only in PBEsol or r²SCAN, so a state that is left out might be held with the Fermi level between r²SCAN's band edge and HSE06's. One of the runs for O on Ge (4+, spin 1) gave no usable energy, so a cheaper form may have been missed. A hole or an electron in a wide orbital that is made of a band's own states is taken to move with that band's edge from r²SCAN to HSE06. The formation energies above include that change, which is 0.61 eV for the Ge vacancy (3−, spin 1/2)."]}, "run_times": {"this_property": ["Our DFT code, HSE06 single point with band energies (27 atoms, 3×3×3 k-mesh, bands at 2 k-points): 2.0 min on 16 vCPUs (Intel Xeon).", "Our DFT code, r²SCAN single point with band energies (27 atoms, 54 k-points, bands at 4 k-points): 11 s on 16 vCPUs (Intel Xeon).", "Our DFT code, r²SCAN DFPT Γ-point phonons, permittivity and Born charges with their ground state (27 atoms, 3×3×3 k-mesh, further k-points of its own for the field's response): 81 s on 16 vCPUs (Intel Xeon).", "pydefect, finite-size charge corrections, 229 runs: 1 to 4 s each on 4 vCPUs, summing to 7.7 min.", "Our DFT code, r²SCAN DFPT permittivity and Born charges with their ground state (27 atoms, 3×3×3 k-mesh, further k-points of its own for the field's response): 32 s on 16 vCPUs (AMD EPYC).", "Our DFT code, RPA@r²SCAN dielectric matrix at one q-point with its ground state (27 atoms, 4 k-points, 1,711 empty bands, 150 eV screening cutoff): 35 s on 16 vCPUs (AMD EPYC).", "Our DFT code, DD-RSH-CAM single point (27 atoms, 3×3×3 k-mesh): 1.9 min on 16 vCPUs (Intel Xeon).", "Our DFT code, DD-RSH-CAM's screened stand-in single point with band energies (27 atoms, 3×3×3 k-mesh, bands at 2 k-points): 74 s on 16 vCPUs (AMD EPYC).", "Its runs, timed or not, include those on the perfect crystal, and any on an element, but not those behind its hull of competing phases."]}}